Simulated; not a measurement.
{"formula": "La3SbSe6", "space_group": "Cmc2_1", "property": "surface energy and band edges", "of": {"face": "(0 2 1)", "terminations": ["half a plane of Se, with 2 Se at 0.09 Å beneath it as cut", "half a plane of Se, with Sb at 0.48 Å beneath it as cut"]}, "method": {"name": "r²SCAN+rVV10 on a slab", "program": "dft"}, "notes": ["The cut leaves half of one plane on each side, and a face that ends in a whole plane can have very different values.", "The cut breaks 7.6 La–Se (2.98 to 3.24 Å) and 3.4 Sb–Se (2.79 to 3.29 Å) bonds per nm², for the two new faces together.", "The slab's two sides differ, so its energy and stress are their means, and any pair of numbers is in the order of the terminations.", "The slab is bare and stoichiometric. A learned potential (PET-OMat) chose its cut.", "The values leave out spin–orbit coupling.", "The remaining notes are on the crystal's structure and ground state.", "The gap in r²SCAN+rVV10 is typically 20 to 30% too narrow, by our tests."], "caution": "Some of these results are doubtful; see the notes after them.", "values": {"mean_surface_energy_J_per_m2": null, "ionisation_energy_eV": null, "electron_affinity_eV": null}, "structure": {"cell": {"a": 11.512, "b": 14.414, "c": 7.29}, "sites": [["La", "4a", 0, 0.098, 0], ["La", "8b", 0.1837, 0.3997, 0.0967], ["Sb", "4a", 0, 0.3242, 0.6155], ["Se", "4a", 0, 0.2663, 0.2505], ["Se", "4a", 0, 0.49, 0.8537], ["Se", "8b", 0.1643, 0.0294, 0.2967], ["Se", "8b", 0.1649, 0.2398, 0.801]], "relaxed_in": "r²SCAN+rVV10", "starting_structure": "a calculated one from the Alexandria database", "slab": {"atoms": 120, "thickness_A": 15.4, "surface_cell": {"a": 11.76, "b": 20.08, "gamma": 91.4}}}, "ground_state": {"method": "r²SCAN+rVV10", "program": "dft", "energy_above_hull_meV_per_atom": 63, "magnetic_order": "none"}, "notes_on_the_results": {"notes": ["As cut, the slab has an electric field inside, from a polar cut or from charge that passes between its sides, and it wasn't relaxed. Another termination of this face needn't have one. Such a field tilts a slab's levels, and makes its energy depend on its thickness. So its figures are unreliable, and none is given as a value."], "on_the_method": {"known_error": "None applies, since it gives no value."}}, "run_times": {"this_property": ["The learned potential PET-OMat, first guess at the structure, which DFT may not use (20 atoms): 7 s on 4 vCPUs (Intel Xeon).", "The learned potential PET-OMat, screening and relaxations of candidate slabs, 3 runs (at most 128 atoms): from 55 s (1 face) to 5.1 min (13 faces) on 16 vCPUs, summing to 8.0 min.", "r²SCAN+rVV10 single point, 13 runs: from 13 s (40 atoms, 10 k-points) to 3.8 min (40 atoms, 195 k-points) on 16 vCPUs, summing to 11 min.", "r²SCAN+rVV10 single point, 3 runs (20 atoms): from 23 s (3×3×3 k-mesh) to 47 s (30 k-points) on 4 vCPUs (AMD EPYC), summing to 1.7 min.", "r²SCAN+rVV10 single point (120 atoms, 15 k-points, cell with vacuum): 7.9 min on 32 vCPUs (Intel Xeon).", "r²SCAN+rVV10 relaxation in a fixed cell, 6 runs (cell with vacuum): from 34 s (40 atoms, 4 k-points, 6 steps) to 97 s (60 atoms, 4 k-points, 8 steps) on 16 vCPUs, summing to 5.6 min.", "r²SCAN+rVV10 single point with band energies, 2 runs (60 atoms, cell with vacuum): 1.8 min (4 k-points, bands at 10 k-points) and 2.2 min (6 k-points, bands at 14 k-points) on 16 vCPUs (AMD EPYC).", "r²SCAN+rVV10 single point with band energies, 2 runs (20 atoms, bands at 1 k-point): 25 s (3×3×3 k-mesh) and 32 s (36 k-points) on 4 vCPUs (AMD EPYC).", "HSE06 single point with band energies (20 atoms, 36 k-points, bands at 7 k-points): 59 s on 32 vCPUs (AMD EPYC).", "HSE06 single point, 2 runs (40 atoms, 4 k-points, cell with vacuum): 2.2 to 2.5 min each on 16 vCPUs.", "Together these used 14 vCPU-hours.", "These runs were for 5 cuts of its faces together."]}}